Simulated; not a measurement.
{"formula": "HoCr2Si2", "space_group": "I4/mmm", "property": "Bader charges", "method": {"name": "r²SCAN, with Bader's analysis of the density", "program": "our DFT code", "known_error": "In our tests on ten compounds of lanthanides with 4f in the core, our DFT code's charge on the lanthanide was 0.03 to 0.08 e higher than VASP's, and no other element's differed by more."}, "notes": ["A Bader charge is not an oxidation state: in a salt it's usually smaller, and in an alloy it also counts how the atoms share the space.", "Our own script averages the atoms' charges, and gives any maximum of the density on a bond between two like atoms of a non-metal or metalloid to those atoms.", "Electrons between the atoms, as in an electride, count as an atom's unless the density has a maximum there.", "The remaining notes are on the crystal's structure and ground state.", "Ho is calculated as trivalent, with its 4f electrons held in the core, so their moment and levels are left out. Its PAW file is pslibrary's, regenerated with an added f projector that was set by agreement with VASP.", "r²SCAN can give a metal moments that are too large, or that the real one lacks, and can choose the wrong order.", "r²SCAN's large moments on Cr made several metals' volumes over 5% too large in our tests."], "values": {"mean_charges_e": {"Ho": 1.58, "Cr": 0.44, "Si": -1.23}, "mean_basin_volumes_Å3": {"Ho": 16.0, "Cr": 13.3, "Si": 20.5}}, "structure": {"cell": {"a": 3.957, "c": 10.677}, "sites": [["Ho", "2a", 0, 0, 0], ["Cr", "4d", 0, 0.5, 0.25], ["Si", "4e", 0, 0, 0.389]], "relaxed_in": "r²SCAN", "starting_structure": "a measured one from the Crystallography Open Database"}, "ground_state": {"method": "r²SCAN", "program": "our DFT code", "energy_above_hull_meV_per_atom": 0, "magnetic_order_without_4f_moments": "antiferromagnetic"}, "run_times": {"this_property": ["Our DFT code, r²SCAN single point with Bader charges (5 atoms, 1,125 k-points, spin-polarised): 48 s on 4 vCPUs (AMD EPYC)."]}}